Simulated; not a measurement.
{"title": "Ligand exchange on a hydrogen-ended face, on Si(100)-(2×1), with one H on each dimer atom: Cu(hfac)₂ binds at Si–H and loses hfac as Hhfac", "sort": "ligand exchange on a hydrogen-ended face", "process": "Steps of this sort occur in a precursor's half-cycle of atomic layer deposition. These molecules and this surface are one of many combinations that were calculated for comparison, and need not be a working process.", "equation": "Si–H* + Cu(hfac)₂ → Si–Cu(hfac)* + Hhfac", "notation": "A star marks what is bound to the surface. hfac is hexafluoroacetylacetonato.", "surface": "Si(100)-(2×1), with one H on each dimer atom", "molecules": ["Cu(hfac)₂, bis(hexafluoroacetylacetonato)copper", "Hhfac, hexafluoroacetylacetone (enol)"], "series": [{"series": "on several surfaces: Cu(hfac)₂ binds at X–H and loses hfac as Hhfac", "what_changes": "the surface", "here": "Si(100)-(2×1), with one H on each dimer atom"}, {"series": "on Si(100)-(2×1), with one H on each dimer atom: M(hfac)₂ binds at Si–H and loses hfac as Hhfac", "what_changes": "the central atom M", "here": "Cu"}, {"series": "on Si(100)-(2×1), with one H on each dimer atom: CuL₂ binds at Si–H and loses L as HL", "what_changes": "the ligand L", "here": "hfac"}, {"series": "on Si(100)-(2×1), with one H on each dimer atom: a precursor of Cu binds at Si–H and loses hfac as Hhfac", "what_changes": "the rest of the precursor", "here": "Cu(hfac)₂"}], "method": {"slab": "The slab was cut from the bulk crystal, with 7 atomic layers and an H-capped back. The lowest 2 layers and their H are held. The cell has r²SCAN+rVV10's own lattice constants. This is the flat monohydride, whereas a wafer that was last cleaned in HF is rougher and richer in H. For this record DFT relaxed all but the 32 held atoms of the slab's 80 (Si₅₆H₂₄), in a periodic cell of 10.87 by 10.87 Å at 90° (1.18 nm²) that is 30 Å high.", "dft": "Plane-wave PAW DFT in our DFT code, with a cutoff of 570 eV (around which the plane waves fade out), a 2×2 mesh of k-points shifted from Γ by 0.5 and 0.5 of a step, Gaussian smearing of 0.01 eV and a dipole correction. Each gas is one molecule in a box, at the same cutoff. Structures were converged on r²SCAN+rVV10's own forces, to 0.03 eV/Å unless a doubt says otherwise, by our optimiser, in which a learned potential only chooses the next point. Each energy is then a single point with a search for lower electronic states, magnetic ones included. The values in HSE06-D3(BJ), rev-vdW-DF2 and RPBE are such single points on r²SCAN+rVV10's structures, and not those methods' own minima or saddles. RPBE has no dispersion term, so can put a state that dispersion binds, as it does a large adsorbed molecule, far too high.", "search": "Paths were searched with the potential PET-MAD (PET-MAD-S 1.6, learned from r²SCAN without spin), with D3(BJ) added. From 2 choices of reacting atoms it relaxed 224 poses with the bonds half made, tried to climb from 32 of them to saddles, and drove the bonds from 20 other starts, and found 40 paths, repeats included. A second learned potential made 167 further searches for saddles and relaxed 200 poses of the adsorbed gas. 5 of the lowest paths were then tried in DFT. The record gives one that runs downhill from the gas if there is one, and otherwise the lowest, preferring those without side reactions. Each saddle has a negative curvature in DFT, and was followed down on both sides. A lower path, or another reaction altogether, may exist. Any barrier between the gas and the path's start wasn't searched for in DFT.", "zero_point_terms": "They are harmonic, from the vibrations of 13 atoms at and around the reacting bonds, with all the others held. Each is for r²SCAN+rVV10's own states, and needn't suit a method whose value is between others. None is given for a value whose free molecule isn't wholly among those atoms."}, "known_errors": ["This sort of step hasn't been checked against measurements. Where 17 of our saddles' energies from the gas were set against experiments, mostly for small molecules on silicon and metals, r²SCAN+rVV10 was off by 0.38 eV on average (70% of their mean size), and too low in 16. On the same structures the error was 0.30 eV (55%) in rev-vdW-DF2, 0.28 eV (51%) in RPBE.", "In 97 random steps of this kind, searched with one potential, a second search with twice the tries found a path more than 0.1 eV lower, or one with no barrier, in 16, where barriers averaged 0.9 eV. Three slower ones hadn't ended, and neither search can find a mechanism that wasn't among its routes.", "On our structures, mostly of non-metals, VASP's single points repeated 133 of r²SCAN+rVV10's barriers to 0.008 eV on average (1% of their mean size), and 159 reaction energies to 0.012 eV (1%). A finer k-mesh moved such values by under 0.01 eV on average (under 1%), and by 0.17 eV at most.", "Energies are electronic ones, extrapolated to no smearing, with no zero-point, thermal or entropy terms and no spin–orbit coupling. They hold for this slab and coverage, and the slab's size wasn't varied for this case."], "doubts": ["Some of these results are doubtful; see the notes after them."], "reacting_bonds": {"site_and_mechanism": "at a SiH bonded to three Si, with that group's own hydrogen", "bonds_to_form": ["H79–O101", "Cu81–Si55"], "bonds_to_break": ["Si55–H79"], "bonds_free_to_break_or_stay": ["Cu81–O101", "Cu81–O108"]}, "outcome": "One saddle was found on the path. The path's largest rise is from the adsorbed complex to the products apart.", "values": [{"quantity": "barrier", "definition": "The energy of the saddle less that of the adsorbed complex. The path itself starts 0.03 eV above the latter, and no barrier between those two was calculated.", "eV": {"r²SCAN+rVV10": 1.2, "HSE06-D3(BJ)": 1.36, "rev-vdW-DF2": 1.0, "RPBE": 1.2}, "agreement": "The slab's 3 methods with dispersion span 0.36 eV, or 30% of r²SCAN+rVV10's value.", "zero_point_term_to_add_eV": {"r²SCAN+rVV10": -0.1}}, {"quantity": "saddle's energy from the gas", "definition": "The energy of the saddle less that of the reactants apart. It's negative where the saddle lies below the gas's level.", "eV": {"r²SCAN+rVV10": 0.34, "HSE06-D3(BJ)": 0.55, "rev-vdW-DF2": 0.27, "RPBE": 1.81}, "agreement": "The slab's 3 methods with dispersion agree on the sign, and span 0.28 eV, or 82% of r²SCAN+rVV10's value. RPBE, without dispersion, has the same sign as r²SCAN+rVV10."}, {"quantity": "reverse barrier", "definition": "The energy of the saddle less that of the path's end.", "eV": {"r²SCAN+rVV10": 0.62, "HSE06-D3(BJ)": 0.69, "rev-vdW-DF2": 0.66, "RPBE": 0.87}, "agreement": "The slab's 3 methods with dispersion span 0.07 eV, or 11% of r²SCAN+rVV10's value.", "zero_point_term_to_add_eV": {"r²SCAN+rVV10": -0.17}}, {"quantity": "largest rise", "definition": "Each method's own largest rise from one state to a later one, between the reactants and the products, among the states that it calculated. In r²SCAN+rVV10 it's from the adsorbed complex to the products apart.", "eV": {"r²SCAN+rVV10": 1.33, "HSE06-D3(BJ)": 1.36, "rev-vdW-DF2": 1.0, "RPBE": 1.81}, "agreement": "The slab's 3 methods with dispersion span 0.36 eV, or 27% of r²SCAN+rVV10's value."}, {"quantity": "adsorption energy", "definition": "The energy of the adsorbed complex less that of the reactants apart. It's negative where the gas binds, before it reacts. Only places near the reacting sites were searched.", "eV": {"r²SCAN+rVV10": -0.86, "HSE06-D3(BJ)": -0.8, "rev-vdW-DF2": -0.74, "RPBE": 0.61}, "agreement": "The slab's 3 methods with dispersion agree on the sign, and span 0.12 eV, or 14% of r²SCAN+rVV10's value. RPBE, without dispersion, has the opposite sign to r²SCAN+rVV10."}, {"quantity": "reaction energy", "definition": "The energy of the products apart less that of the reactants apart. It's negative where the step releases energy. The surface after was relaxed from this path's end, and may not be in its lowest form.", "eV": {"r²SCAN+rVV10": 0.48, "HSE06-D3(BJ)": 0.45, "rev-vdW-DF2": 0.21, "RPBE": 0.58}, "agreement": "The slab's 3 methods with dispersion agree on the sign, and span 0.27 eV, or 56% of r²SCAN+rVV10's value. RPBE, without dispersion, has the same sign as r²SCAN+rVV10."}, {"quantity": "reaction energy to the lowest product found", "definition": "The same equation's energy, to the lowest product of a separate search over sites and conformers, which a learned potential proposed and DFT relaxed. No path to that product was calculated. This case's series take this value. Its route or site, before it relaxed: at a SiH bonded to three Si, with that group's own hydrogen. In it Si55 is bonded to Cu81, Si42, Si54 and Si47; Cu81 is bonded to O101, O108, Si55, Si47 and Si56.", "eV": {"r²SCAN+rVV10": 0.23, "HSE06-D3(BJ)": 0.21, "rev-vdW-DF2": 0.02, "RPBE": 0.51}, "agreement": "The slab's 3 methods with dispersion agree on the sign, and span 0.21 eV, or 91% of r²SCAN+rVV10's value. RPBE, without dispersion, has the same sign as r²SCAN+rVV10."}, {"quantity": "reaction energy before anything leaves", "definition": "The energy of the path's end less that of the reactants apart.", "eV": {"r²SCAN+rVV10": -0.28, "HSE06-D3(BJ)": -0.14, "rev-vdW-DF2": -0.4, "RPBE": 0.94}, "agreement": "The slab's 3 methods with dispersion agree on the sign, and span 0.26 eV, or 93% of r²SCAN+rVV10's value. RPBE, without dispersion, has the opposite sign to r²SCAN+rVV10."}, {"quantity": "desorption energy of what leaves", "definition": "The energy of the products apart less that of the path's end. It includes the surface's relaxation afterwards, and no barrier to it was searched for.", "eV": {"r²SCAN+rVV10": 0.76, "HSE06-D3(BJ)": 0.6, "rev-vdW-DF2": 0.61, "RPBE": -0.36}, "agreement": "The slab's 3 methods with dispersion agree on the sign, and span 0.16 eV, or 21% of r²SCAN+rVV10's value. RPBE, without dispersion, has the opposite sign to r²SCAN+rVV10."}], "rate_constants": {"about": "log₁₀ of rates in s⁻¹ over one saddle at one site, by harmonic transition-state theory. Each takes its method's energies, and r²SCAN+rVV10's quantum vibrations of the atoms that the zero-point terms cover, with those under 50 cm⁻¹ raised to that. The spread is that of the methods with dispersion. It isn't the whole error, since tunnelling, other paths, anharmonic motion and the other atoms' entropy are left out. None is given where a barrier is too low for the theory, or from a molecule that the method binds by under 3kT. They haven't been checked against measurements, and aren't rates of growth or etching.", "tables": [{"of": "From the adsorbed complex over the saddle. The molecule can desorb instead, so this doesn't rank gases by how readily they react. The products lie above this saddle, so the whole step can be far slower.", "rates": [{"celsius": 100, "log10_per_second": {"r²SCAN+rVV10": -2.1, "HSE06-D3(BJ)": -4.2, "rev-vdW-DF2": 0.6, "RPBE": null}, "spread_in_decades": 4.8}, {"celsius": 200, "log10_per_second": {"r²SCAN+rVV10": 1.2, "HSE06-D3(BJ)": -0.5, "rev-vdW-DF2": 3.2, "RPBE": null}, "spread_in_decades": 3.7}, {"celsius": 300, "log10_per_second": {"r²SCAN+rVV10": 3.3, "HSE06-D3(BJ)": 1.9, "rev-vdW-DF2": 5.0, "RPBE": null}, "spread_in_decades": 3.1}, {"celsius": 400, "log10_per_second": {"r²SCAN+rVV10": 4.7, "HSE06-D3(BJ)": 3.6, "rev-vdW-DF2": 6.2, "RPBE": null}, "spread_in_decades": 2.6}]}, {"of": "Backwards from the path's end over the saddle. The molecule can desorb instead, so this doesn't rank gases by how readily they react.", "rates": [{"celsius": 100, "log10_per_second": {"r²SCAN+rVV10": 6.2, "HSE06-D3(BJ)": 5.2, "rev-vdW-DF2": 5.6, "RPBE": null}, "spread_in_decades": 1.0}, {"celsius": 200, "log10_per_second": {"r²SCAN+rVV10": 7.5, "HSE06-D3(BJ)": 6.7, "rev-vdW-DF2": 7.1, "RPBE": null}, "spread_in_decades": 0.8}, {"celsius": 300, "log10_per_second": {"r²SCAN+rVV10": 8.4, "HSE06-D3(BJ)": 7.8, "rev-vdW-DF2": 8.1, "RPBE": null}, "spread_in_decades": 0.6}, {"celsius": 400, "log10_per_second": {"r²SCAN+rVV10": 9.0, "HSE06-D3(BJ)": 8.5, "rev-vdW-DF2": 8.7, "RPBE": null}, "spread_in_decades": 0.5}]}]}, "states": {"about": "All of these are r²SCAN+rVV10's, unless a key names another method. An atom's number is its place in the cell, and a bonded neighbour is any atom within about 1.3 times the sum of the covalent radii, which at a saddle can be a mere contact. Energies count from the surface before the step, with any arriving gas far away. An imaginary wavenumber is from DFT's curvature along a direction that the optimiser's model gave, so its size is a lower limit. Stiff vibrations are the harmonic ones above 1300 cm⁻¹, of the atoms around the reacting bonds alone. Bader's charges are left out where their basins were doubtful, and on a slab with covalent bonds between like atoms, where their signs can mislead. Löwdin's are on another scale, and are too positive by the electrons that their orbitals miss, as their mean shows. Atoms' moments are Hirshfeld's. A slab's gap and edges are those of the whole thin slab at its k-points, surface states and underside included, so they aren't the material's own. Those points omit Γ, so they can overstate even the slab's gap, and serve only to compare states. Where a molecule has no bound empty level, its LUMO is a state of its box. The dipole is the whole cell's, and is positive where its positive end is on top.", "in_order": [{"state": "the surface before the step", "is": "a minimum", "lengths_Å": {"Si55–H79": 1.49}, "stiff_vibrations_per_cm": [2155, 2161], "bonded_neighbours_Å": {"Si55": "H79 1.49, Si42 2.36, Si47 2.36, Si54 2.41", "H79": "Si55 1.49"}, "loewdin_charges_e": {"Si55": 0.15, "H79": -0.04, "mean of all atoms": 0.04}, "gap_eV": {"r²SCAN+rVV10": 1.69, "HSE06-D3(BJ)": 2.12}, "band_edges_from_the_vacuum_eV": {"r²SCAN+rVV10": {"highest_filled": -5.24, "lowest_empty": -3.56}, "HSE06-D3(BJ)": {"highest_filled": -5.49, "lowest_empty": -3.37}}, "dipole_e_Å": 0.04}, {"state": "the arriving gas", "is": "a molecule of CuC₁₀H₂O₄F₁₂", "lengths_Å": {"Cu81–O101": 1.91, "Cu81–O108": 1.91}, "stiff_vibrations_per_cm": [1476, 1612], "bonded_neighbours_Å": {"Cu81": "O94 1.91, O101 1.91, O87 1.91, O108 1.91", "O101": "C100 1.26, Cu81 1.91", "O108": "C103 1.26, Cu81 1.91"}, "loewdin_charges_e": {"Cu81": 1.24, "O101": -0.47, "O108": -0.47, "mean of all atoms": 0.06}, "moments_muB": {"molecule": 1.0, "Cu81": 0.63}, "homo_lumo_gap_eV": {"r²SCAN+rVV10": 1.88, "HSE06-D3(BJ)": 4.08}}, {"state": "the adsorbed complex", "is": "a minimum off the path, the lowest that was found with the gas whole, which may lie at another site", "energy_eV": -0.86, "lengths_Å": {"Cu81–O101": 1.9, "Cu81–O108": 1.9, "C100–H77": 2.4, "C97–H77": 2.7}, "stiff_vibrations_per_cm": [1475, 1609, 2140, 2160], "bonded_neighbours_Å": {"H77": "Si53 1.49", "Cu81": "O108 1.90, O101 1.90, O87 1.91, O94 1.91", "C97": "F96 1.33, F98 1.34, F99 1.35, C100 1.54", "C100": "O101 1.26, C102 1.39, C97 1.54", "O101": "C100 1.26, Cu81 1.90", "O108": "C103 1.26, Cu81 1.90"}, "loewdin_charges_e": {"H77": -0.08, "Cu81": 1.24, "C97": 0.9, "C100": 0.36, "O101": -0.47, "O108": -0.47, "mean of all atoms": 0.04}, "moments_muB": {"cell": 1.0, "Cu81": 0.63}, "gap_eV": {"r²SCAN+rVV10": 0.58, "HSE06-D3(BJ)": 1.87}, "dipole_e_Å": 0.05}, {"state": "the path's start", "is": "a minimum", "energy_eV": -0.82, "lengths_Å": {"H79–O101": 2.92, "Cu81–Si55": 3.57, "Si55–H79": 1.51, "Cu81–O101": 1.92, "Cu81–O108": 1.92}}, {"state": "the saddle", "is": "a saddle", "energy_eV": 0.34, "lengths_Å": {"H79–O101": 1.39, "Cu81–Si55": 2.35, "Si55–H79": 1.82, "Cu81–O101": 2.8, "Cu81–O108": 1.99}, "angles_deg": {"Si55–H79–O101": 151, "Cu81–O101–H79": 30, "H79–Si55–Cu81": 47, "O101–Cu81–Si55": 74, "O108–Cu81–Si55": 97}, "imaginary_wavenumber_per_cm": 1013, "stiff_vibrations_per_cm": [1482, 1599, 2179], "bonded_neighbours_Å": {"Si55": "H79 1.82, Si47 2.35, Si42 2.35, Si54 2.43, Cu81 2.35", "H79": "Cu81 1.74, Si55 1.82", "Cu81": "H79 1.74, O94 1.93, O87 1.94, O108 1.99, Si55 2.35", "O101": "C100 1.26", "O108": "C103 1.26, Cu81 1.99"}, "loewdin_charges_e": {"Si55": -0.04, "H79": 0.12, "Cu81": 1.13, "O101": -0.39, "O108": -0.47, "mean of all atoms": 0.04}, "moments_muB": {"cell": 1.0, "Cu81": 0.46, "Si55": 0.11}, "gap_eV": {"r²SCAN+rVV10": 0.42, "HSE06-D3(BJ)": 1.19}, "dipole_e_Å": -0.22}, {"state": "the path's end", "is": "a minimum", "energy_eV": -0.28, "lengths_Å": {"H79–O101": 1.0, "Cu81–Si55": 2.21, "Si55–H79": 3.01, "Cu81–O101": 3.75, "Cu81–O108": 2.5}, "stiff_vibrations_per_cm": [1389, 1509, 1612, 2139, 3005], "bonded_neighbours_Å": {"Si55": "Cu81 2.21, Si47 2.33, Si42 2.34, Si54 2.56", "H79": "O101 1.00", "Cu81": "O94 1.95, O87 1.98, Si55 2.21, Si54 2.47", "O101": "H79 1.00, C100 1.30", "O108": "C103 1.24"}, "loewdin_charges_e": {"Si55": -0.11, "H79": 0.4, "Cu81": 0.93, "O101": -0.35, "O108": -0.42, "mean of all atoms": 0.04}, "moments_muB": {"cell": 1.0, "Si55": 0.35, "Cu81": 0.21}, "gap_eV": {"r²SCAN+rVV10": 0.69, "HSE06-D3(BJ)": 1.19}, "dipole_e_Å": -0.09, "other_bonds_since_the_reactants": "Si54–Cu81 formed"}, {"state": "the surface after the step", "is": "a minimum", "lengths_Å": {"Cu81–Si55": 2.2}, "stiff_vibrations_per_cm": [2131], "bonded_neighbours_Å": {"Si55": "Cu81 2.20, Si42 2.33, Si47 2.34, Si54 2.61", "Cu81": "O94 1.94, O87 1.95, Si55 2.20, Si54 2.44"}, "loewdin_charges_e": {"Si55": -0.1, "Cu81": 0.92, "mean of all atoms": 0.04}, "moments_muB": {"cell": 1.0, "Si55": 0.38, "Cu81": 0.2}, "gap_eV": {"r²SCAN+rVV10": 0.73, "HSE06-D3(BJ)": 1.22}, "band_edges_from_the_vacuum_eV": {"r²SCAN+rVV10": {"highest_filled": -5.29, "lowest_empty": -4.56}, "HSE06-D3(BJ)": {"highest_filled": -5.59, "lowest_empty": -4.37}}, "dipole_e_Å": -0.25, "other_bonds_since_the_reactants": "Si54–Cu81 formed"}, {"state": "the leaving gas", "is": "a molecule of C₅H₂O₂F₆", "lengths_Å": {"H79–O101": 1.01}, "stiff_vibrations_per_cm": [1388, 1544, 1664, 2888], "bonded_neighbours_Å": {"H79": "O101 1.01", "O101": "H79 1.01, C100 1.31", "O108": "C103 1.23"}, "loewdin_charges_e": {"H79": 0.42, "O101": -0.38, "O108": -0.37, "mean of all atoms": 0.05}, "homo_lumo_gap_eV": {"r²SCAN+rVV10": 3.76, "HSE06-D3(BJ)": 4.67}}]}, "structures": {"about": "Positions in Å of the reacting groups and the atoms that hold them, with the vacuum along +z. The slab is periodic in its plane, so two bonded atoms may be printed a cell apart. The minima and saddles are r²SCAN+rVV10's.", "the path's start": "Si42 6.87 9.43 13.72; Si47 9.59 12.16 13.72; Si54 10.37 8.65 14.94; Si55 8.67 10.35 14.92; H79 8.28 10.74 16.33; Cu81 8.29 10.64 18.46; F82 10.26 14.72 18.45; C83 10.98 13.82 19.11; F84 10.84 14.05 20.43; F85 12.27 13.98 18.80; C86 10.49 12.38 18.81; O87 9.26 12.30 18.61; C88 11.42 11.35 18.89; C89 11.03 10.02 18.78; C90 12.12 8.95 18.93; F91 11.62 7.73 19.03; F92 12.95 8.98 17.87; F93 12.87 9.19 20.02; O94 9.87 9.57 18.58; H95 12.46 11.58 19.07; F96 5.04 13.53 19.40; C97 4.50 12.34 19.14; F98 3.73 12.45 18.04; F99 3.69 12.01 20.16; C100 5.58 11.26 18.91; O101 6.71 11.72 18.60; C102 5.19 9.93 19.05; C103 6.10 8.90 18.85; C104 5.61 7.46 19.12; F105 4.32 7.31 18.80; F106 5.75 7.20 20.44; F107 6.32 6.56 18.45; O108 7.32 8.99 18.55; H109 4.18 9.70 19.34", "the saddle": "Si42 6.86 9.41 13.71; Si47 9.59 12.18 13.75; Si54 10.40 8.62 14.91; Si55 8.67 10.34 14.89; H79 7.64 10.58 16.36; Cu81 9.13 10.23 17.19; F82 9.12 14.71 17.79; C83 9.65 14.09 18.85; F84 8.76 14.16 19.86; F85 10.75 14.74 19.22; C86 9.93 12.61 18.54; O87 9.11 12.10 17.73; C88 10.99 11.99 19.20; C89 11.22 10.62 19.07; C90 12.39 9.99 19.84; F91 11.97 8.92 20.53; F92 13.33 9.57 18.97; F93 12.97 10.84 20.69; O94 10.58 9.78 18.38; H95 11.62 12.57 19.84; F96 5.98 12.83 18.93; C97 5.27 11.69 18.83; F98 4.17 11.96 18.12; F99 4.89 11.34 20.06; C100 6.14 10.62 18.14; O101 6.43 10.93 16.95; C102 6.46 9.48 18.88; C103 7.33 8.47 18.46; C104 7.23 7.10 19.17; F105 6.33 6.33 18.53; F106 6.83 7.23 20.44; F107 8.40 6.47 19.17; O108 8.19 8.51 17.54; H109 5.95 9.34 19.82", "the path's end": "Si42 6.85 9.42 13.73; Si47 9.60 12.18 13.70; Si54 10.44 8.57 14.96; Si55 8.64 10.40 14.86; H79 6.78 10.27 17.22; Cu81 9.72 10.09 16.77; F82 8.89 14.17 18.61; C83 9.37 13.32 19.52; F84 8.35 12.97 20.34; F85 10.27 13.97 20.27; C86 9.94 12.06 18.85; O87 9.22 11.62 17.92; C88 11.13 11.53 19.36; C89 11.67 10.35 18.85; C90 12.91 9.74 19.53; F91 12.59 8.57 20.09; F92 13.89 9.52 18.64; F93 13.42 10.53 20.50; O94 11.26 9.65 17.89; H95 11.62 12.03 20.17; F96 5.81 13.41 18.88; C97 5.18 12.26 19.16; F98 4.00 12.28 18.53; F99 4.95 12.22 20.48; C100 6.02 11.09 18.71; O101 6.14 11.02 17.41; C102 6.63 10.23 19.59; C103 7.48 9.23 19.07; C104 8.19 8.26 20.04; F105 7.62 7.05 19.96; F106 8.10 8.67 21.31; F107 9.48 8.14 19.72; O108 7.72 9.06 17.86; H109 6.48 10.35 20.65"}, "notes_on_the_results": {"doubts": ["In the saddle the molecule comes within 2.9 Å of its periodic image, so the values are those of a crowded layer."]}, "run_times": ["search for the step's paths with the learned potential PET-MAD and D3(BJ) (109 atoms): 6,833 s on 16 vCPUs (AMD EPYC).", "first guesses at the step's saddles with the learned potential PET-MAD and D3(BJ) (109 atoms): 276 s on 16 vCPUs (Intel Xeon).", "searches for saddles and their ends with a learned potential, and not DFT, 3 runs (109 atoms): 40 to 102 s each on one shared H100.", "turning groups about their bonds, with no energies: 3 s on 4 vCPUs (AMD EPYC).", "relaxations with a learned potential, and not DFT, 2 runs (94 to 109 atoms): 22 to 68 s each on one shared H100.", "checks of the proposed structures with the learned potential PET-MAD and D3(BJ), 2 runs (109 atoms): 119 to 195 s each on 8 vCPUs (Intel Xeon).", "r²SCAN+rVV10 relaxation in our DFT code, with the learned potential PET-MAD choosing the steps, 10 runs (80 to 109 atoms): 80 to 552 s each on 16 vCPUs (AMD EPYC, Intel Xeon).", "r²SCAN+rVV10 single point in our DFT code, with a search for lower electronic states, 13 runs (80 to 109 atoms): 61 to 425 s each on 16 vCPUs (AMD EPYC, AMD EPYC 9755, Intel Xeon, Intel Xeon 6975P-C).", "r²SCAN+rVV10 relaxation of a molecule in our DFT code, with the learned potential PET-MAD choosing the steps (29 atoms): 116 s on 16 vCPUs (AMD EPYC).", "r²SCAN+rVV10 single point of a molecule in our DFT code, with a search for lower electronic states (29 atoms): 62 s on 16 vCPUs (AMD EPYC).", "r²SCAN+rVV10 search for saddles and their ends in our DFT code, with the learned potential PET-MAD choosing the steps (109 atoms): 7,470 s on 16 vCPUs (Intel Xeon).", "search for the lowest product with the learned potential PET-MAD and D3(BJ) (109 atoms): 413 s on 16 vCPUs (Intel Xeon).", "r²SCAN+rVV10 relaxation of a molecule in our DFT code, with the learned potential PET-MAD choosing the steps, 2 runs (15 atoms): 55 to 91 s each on 8 vCPUs (AMD EPYC, Intel Xeon).", "r²SCAN+rVV10 single point of a molecule in our DFT code, with a search for lower electronic states, 2 runs (15 atoms): 104 to 118 s each on 8 vCPUs (Intel Xeon).", "rev-vdW-DF2 single point in our DFT code, with a search for lower electronic states, 2 runs (80 to 94 atoms): 61 to 224 s each on 16 vCPUs (Intel Xeon).", "RPBE single point in our DFT code, with a search for lower electronic states, 2 runs (80 to 94 atoms): 44 to 99 s each on 16 vCPUs (AMD EPYC).", "HSE06-D3(BJ) single point in our DFT code, with a search for lower electronic states (94 atoms): 20 s on one H100.", "rev-vdW-DF2 single point of a molecule in our DFT code, with a search for lower electronic states (29 atoms): 98 s on 16 vCPUs (Intel Xeon).", "RPBE single point of a molecule in our DFT code, with a search for lower electronic states (29 atoms): 35 s on 16 vCPUs (AMD EPYC).", "HSE06-D3(BJ) single point of a molecule in our DFT code, with a search for lower electronic states, 2 runs (15 to 29 atoms): 13 to 15 s each on one H100.", "rev-vdW-DF2 single point of a molecule in our DFT code, with a search for lower electronic states (15 atoms): 39 s on 8 vCPUs (AMD EPYC 9755).", "RPBE single point of a molecule in our DFT code, with a search for lower electronic states (15 atoms): 51 s on 8 vCPUs (Intel Xeon).", "HSE06-D3(BJ) single point in our DFT code, with a search for lower electronic states (80 atoms): 259 s on 16 vCPUs (AMD EPYC).", "rev-vdW-DF2 single points on 4 structures in our DFT code, with a search for lower electronic states (109 atoms): 495 s on 16 vCPUs (AMD EPYC).", "RPBE single points on 4 structures in our DFT code, with a search for lower electronic states (109 atoms): 346 s on 16 vCPUs (AMD EPYC).", "HSE06-D3(BJ) single points on 4 structures in our DFT code, with a search for lower electronic states (109 atoms): 78 s on one H100.", "r²SCAN+rVV10 force constants by finite differences in our DFT code, 6 runs (29 to 109 atoms): 288 to 2,593 s each on 16 vCPUs (AMD EPYC, Intel Xeon).", "r²SCAN+rVV10 force constants by finite differences in our DFT code (15 atoms): 330 s on 8 vCPUs (AMD EPYC 9755)."]}